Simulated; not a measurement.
{"molecule": "MoEtCl4", "what": "The cross section and rate for the ionisation of tetrachloro(ethyl)molybdenum by electrons, with its polarisability, in the gas", "formula": "C2H5Cl4Mo", "ligands": {"Et": "ethyl"}, "about": "Each species is calculated as one molecule in vacuum, in its lowest form found. Molecules are chosen to fill series, and some have never been made.", "series": ["The ions of MEtCl4, in the gas", "The ions of MoCl4X, in the gas", "The ions of MoEtClₙ, in the gas"], "method": {"structure": "The lowest form found of the neutral, a doublet, from starts that the learned potential OrbMol-v2 proposed. It was relaxed in ωB97X-D3(BJ), in PySCF.", "cross_section": "The binary-encounter-Bethe (BEB) model of Kim and Rudd (Phys. Rev. A 50, 3954), a formula with no fitted constant, on the binding and kinetic energies of Hartree–Fock orbitals from PySCF 2.15.1. Those are in def2-TZVP. The level with the largest share (78%) of the orbital that ωB97X-D3(BJ)'s ion lacks is moved to ωB97M-V's vertical ionisation energy, as is any that lies above that, and the others keep Hartree–Fock's energies, which are often too deep. The rates depend strongly on those levels, so they're rougher than the peak. It's the total over all the ions that a collision gives, but leaves out excitation followed by autoionisation. Orbitals of like energies are listed together. Atoms beyond Ne have that basis uncontracted, and SBKJC core potentials, after Huo and Kim (Chem. Phys. Lett. 319, 576). Ionisation from those cores is left out.", "on_G₀W₀'s_levels": "The same sum, on ωB97X-D3(BJ)'s orbitals in that basis, with their binding energies from PySCF's G₀W₀ (density-fitted, by analytic continuation), and with no level moved. Each estimates a band of the photoelectron spectrum, without spin–orbit coupling, though beyond about 20 eV a real band often breaks up into satellites. Levels that DFT puts deeper than 40 eV only keep DFT's energies, and are marked so. A level's make-up is Löwdin's, in the free atoms' orbitals. Each spin has levels of its own, which only roughly stand for the ion's multiplets.", "dipole_and_polarisability": "ωB97M-V without its VV10 term, in PySCF, with all electrons in x2c-TZVPPall and diffuse functions. The polarisability is the electronic part alone, from the dipole in small static fields."}, "checks_against_measurements": ["On 1 measured peak cross section of a transition metal's compound, BEB on Hartree–Fock's levels is off by 0.30 Å² (2.0%), but that is too few to judge. BEB on G₀W₀'s levels is off by 9.7%.", "The rates, and the cross sections away from the peak, aren't checked.", "On 23 measured first photoelectron bands of transition metals' compounds (mostly closed shells), G₀W₀ is off by a mean of 0.25 eV (2.6%) and at most 0.7 eV, which passes the limit of 5% that was set beforehand. Their deeper levels aren't checked.", "On 16 measured polarisabilities (of hydrides, halides, three metallocenes and OsO4), ωB97M-V is off by a mean of 0.31 Å³ (3.6%), which passes the limit of 6% that was set beforehand, as do its trends. It had no case like this one, so this counts as unchecked."], "vertical_ionisation_energy_eV": {"ωB97M-V": 8.93, "PBE0-D3(BJ)": 8.68, "r²SCAN-D4": 8.37, "B2GP-PLYP-D3(BJ)": 8.39, "CCSD(T)": 8.64}, "Hartree–Fock_orbitals_[binding_eV,kinetic_eV,electrons]": [[11.4, 34.8, 1], [11.4, 40.9, 1, "moved to the ionisation energy"], [11.6, 25.6, 1], [11.9, 29.7, 1], [12.1, 25.7, 3], [12.4, 25.3, 2], [12.7, 24.4, 2], [13.1, 27.9, 2], [13.3, 22.9, 2], [14.0, 23.0, 2], [14.3, 22.3, 1], [14.3, 26.7, 2], [14.7, 28.6, 2], [15.2, 28.9, 3], [15.7, 27.9, 2], [15.9, 34.0, 1], [16.6, 39.4, 1], [16.7, 31.0, 2], [17.7, 26.8, 1], [18.1, 26.7, 1], [18.9, 25.0, 2], [24.2, 34.1, 1], [24.9, 34.8, 1], [29.1, 16.1, 3], [29.3, 23.8, 1], [29.5, 19.5, 4], [30.1, 20.6, 1], [30.4, 27.2, 1], [53.0, 50.5, 2], [53.9, 50.5, 1], [56.2, 50.3, 3], [85.2, 33.3, 1], [87.5, 33.0, 1], [307.3, 435.9, 4]], "BEB_cross_section_Å²": {"10 eV": 0.0792, "12 eV": 0.285, "15 eV": 2.21, "20 eV": 7.14, "30 eV": 14.1, "50 eV": 19.8, "70 eV": 21.1, "100 eV": 20.5, "200 eV": 16.2, "500 eV": 9.43, "1000 eV": 5.7}, "its_peak": {"eV": 74, "Å²": 21.1}, "BEB_rate_coefficient_for_Maxwellian_electrons_m³_per_s": {"kT = 2 eV": {"value": 3.4e-16, "with_the_methods'_highest_and_lowest_ionisation_energies": [3.4e-16, 3.9e-16]}, "kT = 3 eV": {"value": 3.3e-15, "with_the_methods'_highest_and_lowest_ionisation_energies": [3.3e-15, 3.5e-15]}, "kT = 5 eV": {"value": 2.4e-14, "with_the_methods'_highest_and_lowest_ionisation_energies": [2.4e-14, 2.5e-14]}, "kT = 10 eV": {"value": 1.4e-13, "with_the_methods'_highest_and_lowest_ionisation_energies": [1.4e-13, 1.4e-13]}}, "on_G₀W₀'s_levels": {"G₀W₀_levels_[binding_eV,kinetic_eV,electrons,make-up]": [[9.0, 48.1, 1, "50% Cl 3p, 48% Mo 4d"], [10.4, 34.0, 2, "54% Cl 3p, 26% C 2p"], [10.8, 26.0, 1, "99% Cl 3p"], [11.1, 26.0, 3, "97% Cl 3p"], [11.4, 25.0, 2, "96% Cl 3p"], [11.7, 25.1, 2, "89% Cl 3p"], [12.0, 29.0, 2, "78% Cl 3p"], [12.2, 23.3, 2, "88% Cl 3p"], [12.9, 24.6, 2, "74% Cl 3p"], [13.1, 26.4, 3, "68% Cl 3p"], [13.4, 29.5, 2, "62% Cl 3p"], [13.8, 29.5, 4, "60% Cl 3p, 26% Mo 4d"], [14.0, 29.5, 1, "30% C 2p, 26% Cl 3p"], [14.1, 30.8, 1, "63% Cl 3p, 29% Mo 4d"], [14.2, 26.5, 1, "35% C 2p, 26% H 1s"], [14.9, 30.7, 2, "52% C 2p"], [16.1, 26.7, 2, "56% C 2p, 26% H 1s"], [16.9, 24.7, 2, "60% C 2p, 26% H 1s"], [21.3, 35.0, 2, "38% C 2s, 35% H 1s"], [24.4, 16.1, 2, "97% Cl 3s"], [24.8, 28.2, 1, "38% Cl 3s, 34% C 2s"], [24.9, 18.7, 4, "79% Cl 3s"], [24.9, 30.1, 1, "39% C 2s, 30% Cl 3s"], [25.4, 17.4, 2, "70% Cl 3s"], [48.1, 50.3, 3, "98% Mo 4p", "DFT's"], [49.0, 50.3, 3, "98% Mo 4p", "DFT's"], [75.8, 33.4, 2, "97% Mo 4s", "DFT's"], [280.8, 435.5, 4, "99% C 1s", "DFT's"]], "BEB_cross_section_Å²": {"10 eV": 0.065, "12 eV": 0.71, "15 eV": 3.86, "20 eV": 9.93, "30 eV": 17.9, "50 eV": 24.0, "70 eV": 25.0, "100 eV": 24.0, "200 eV": 18.6, "500 eV": 10.7, "1000 eV": 6.44}, "its_peak": {"eV": 70, "Å²": 25.0}, "BEB_rate_coefficient_for_Maxwellian_electrons_m³_per_s": {"kT = 2 eV": 5.6e-16, "kT = 3 eV": 5e-15, "kT = 5 eV": 3.4e-14, "kT = 10 eV": 1.8e-13}, "agreement": "Its first level, at 9.00 eV, is 1% above ωB97M-V's vertical ionisation energy. Its peak is 18% above that on Hartree–Fock's levels, and its rate at kT = 3 eV is 54% above theirs."}, "in_ωB97M-V": {"dipole_moment_D": 3.38, "mean_polarisability_Å³": 19.6}, "atoms_in_ωB97X-D3(BJ)_Å": "Mo 0.000 0.000 0.000; C -0.416 2.539 -0.072; C -1.136 1.515 -0.921; H 0.329 2.085 0.624; H 0.181 3.224 -0.671; H -1.094 3.068 0.597; H -0.933 1.587 -1.982; H -2.193 1.417 -0.709; Cl 1.569 0.183 1.595; Cl 1.363 0.326 -1.809; Cl -0.258 -2.143 -0.559; Cl -1.820 -0.120 1.382", "run_times": ["ωB97X-D3(BJ) relaxations of a neutral species, with its vibrations, and its single points in four functionals and with spin–orbit coupling, and its ions at that structure, its Hartree–Fock orbitals and its dipole in small fields, in PySCF (12 atoms): 3,384 s on 8 vCPUs (AMD EPYC).", "ωB97X-D3(BJ) single points of a neutral and its cation, with the neutral's Hartree–Fock orbitals and G0W0 levels, in PySCF (12 atoms): 277 s on 8 vCPUs (Intel Xeon)."]}